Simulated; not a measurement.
{"formula": "Sc4FeIr", "space_group": "C2/c", "property": "orbital make-up of the electronic states", "method": {"name": "r²SCAN, with Löwdin's projections of the states", "program": "our DFT code", "known_error": "In our tests on 61 crystals, our DFT code and VASP agreed within 0.05 eV on a centre and 1 point on a share nine times in ten, but another choice of orbitals often changes a share by 10 to 60% of itself, and typically moves a centre by 0.1 eV, or by 0.3 for an early metal's d and 0.7 for a metal's p."}, "notes": ["Our DFT code projects the states on free atoms' orbitals, made orthogonal by Löwdin's method, and our own script averages over energy, so counts and shares are approximate.", "A shell's centre is the mean energy of the middle 80% of its filled states, over all its element's atoms, and its marks are the means around their 10% and 90% points. Its count includes its share of the bonds, so a formally empty shell has one too.", "Energies are from the Fermi level, and states are counted down to −12 eV, or −17 for Sc 3d. A shell may have gaps between its marks, so its centre is a mean and needn't be a level. Weight in a distant band can pull a mark far out, and the centre too.", "Densities of states are of both spins, and are converged to about 5%, except beside narrow peaks and in dips. Those at the Fermi level are averaged over about 0.1 eV, so beside a steep edge they take in its tail.", "The rest of the states lies in shells that aren't named, such as most elements' outer s, or in no orbital, as between the atoms. Most metals' empty p shells aren't projected on, so their neighbours' counts and shares take in part of that weight.", "The d shell of Sc is wide enough to take in part of the neighbours' states, so its weight in the filled states and at the Fermi level can be too high.", "These states are calculated without spin–orbit coupling, which would split Ir 5d.", "The remaining notes are on the crystal's structure and ground state.", "r²SCAN puts the magnetic metals Cr, Fe and Co too low in energy beside many of their compounds, so one that has been made can seem unstable, most of all where that element is among its competing phases.", "r²SCAN can give a metal moments that are too large, or that the real one lacks, and can choose the wrong order."], "values": {"filled_shells": {"Sc 3d": {"electrons_per_atom": 1.9, "centre_eV": -1.8, "lower_mark_eV": -3.6, "upper_mark_eV": -0.3}, "Fe 3d": {"electrons_per_atom": 6.9, "centre_eV": -2.12, "lower_mark_eV": -3.2, "upper_mark_eV": -0.7}, "Ir 5d": {"electrons_per_atom": 8.2, "centre_eV": -2.98, "lower_mark_eV": -3.5, "upper_mark_eV": -2.0}}, "states_at_the_fermi_level_per_eV_per_atom": 0.79, "mean_states_per_eV_per_atom_in_ranges_from_the_fermi_level": {"−1.5 to 0 eV": 0.82, "−0.3 to 0 eV": 0.77, "0 to 0.3 eV": 0.83, "0 to 1.5 eV": 1.11}, "shares_at_the_fermi_level_percent": {"Sc 3d": 61, "Fe 3d": 15, "Ir 5d": 5, "the rest": 19}, "states_at_the_fermi_level_per_eV_per_atom_of_its_element": {"Sc 3d": 0.71, "Fe 3d": 0.72, "Ir 5d": 0.24}}, "structure": {"cell": {"a": 8.25, "b": 12.212, "c": 5.511, "beta": 120.49}, "sites": [["Sc", "8f", 0.1294, 0.1784, 0.0971], ["Sc", "8f", 0.1952, 0.4375, 0.2809], ["Fe", "4e", 0, 0.0018, 0.25], ["Ir", "4e", 0, 0.6385, 0.25]], "relaxed_in": "r²SCAN", "starting_structure": "a calculated one from the Alexandria database"}, "ground_state": {"method": "r²SCAN", "program": "our DFT code", "energy_above_hull_meV_per_atom": 137, "magnetic_order": "antiferromagnetic"}, "notes_on_the_results": {"notes": ["Within 1.5 eV of the Fermi level the density of states, per eV and atom and averaged over about 0.1 eV, is highest (1.35) at the upper end of that range. Within 1.5 eV of the Fermi level it is lowest (0.64) at −0.70 eV."]}, "run_times": {"this_property": ["Our DFT code, r²SCAN single point with density of states (24 atoms, 105 k-points, 720-point k-mesh for the density of states, spin-polarised): 11 min on 16 vCPUs (Intel Xeon)."]}}